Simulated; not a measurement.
{"series": "Substitutes for Si, and its vacancy, at the Lomer edge dislocation (Si core) in 3C-SiC", "what_changes": "the defect", "about": "These values are gathered from the members' own records, and the series may have further members that aren't given here. A pair of members is compared in the methods that have both. The methods disagree on it if two put it in opposite orders, each by more than any stated margin, and it's otherwise too close to tell if one is within that margin. Signs are counted likewise. A percentage is null where the mean size is within the margin. Agreement between methods doesn't show that they're right.", "quantities": [{"quantity": "the binding energy at the best place found, with the Fermi level at mid-gap unless a note says otherwise, in eV (positive for attraction)", "methods_and_checks": ["Plane-wave PAW DFT, on periodic arrays of dislocations 1 to 4 nm apart. r²SCAN relaxed the structures, and the other methods are single points. This kind of calculation missed its small check against measurements. In Si, r²SCAN binds neutral O 44% and neutral B 90% more strongly than measured, and neutral Au 53% more weakly, though measurements average over sites. A weaker check of sites, mostly against images of nitride alloys, passed with 9 of 10: in eight cases in GaN, AlN and diamond (four from one experiment) r²SCAN puts the solute on the observed side of the core, as its size alone would, and in GaN it picks the dislocation that gathers more Al, but not the one that gathers more Mg. Binding energies in other hosts, and the charge levels, are unchecked."], "members": [{"member": "vacancy", "note": "Its charge is +1 at the core and +2 in the perfect crystal. Its record lists doubts.", "r²SCAN": 3.19, "HSE06": 2.98, "dielectric-dependent r²SCAN hybrid": 3.22}, {"member": "Be", "note": "Its charge is 0 at the core and −1 in the perfect crystal. Its record lists doubts.", "HSE06": 1.63, "dielectric-dependent r²SCAN hybrid": 1.48}, {"member": "B", "note": "Its charge is +1 at the core and −1 in the perfect crystal. Its record lists doubts.", "r²SCAN": 1.03, "HSE06": 1.3, "dielectric-dependent r²SCAN hybrid": 1.2}, {"member": "C", "note": "Its record lists doubts.", "r²SCAN": 2.02, "HSE06": 2.06, "dielectric-dependent r²SCAN hybrid": 2.07}, {"member": "N", "note": "Its charge is +1 at the core and +1 in the perfect crystal. The guest has left its site and is bonded to Si, as when it changes places with a neighbour, both at the core and in the perfect crystal. Its record lists doubts.", "r²SCAN": 2.29, "HSE06": 2.29, "dielectric-dependent r²SCAN hybrid": 2.35}, {"member": "Mg", "note": "Its charge is −1 at the core and −1 in the perfect crystal. Its record lists doubts.", "r²SCAN": 1.89, "HSE06": 1.95, "dielectric-dependent r²SCAN hybrid": 1.97}, {"member": "Al", "note": "Its charge is −1 at the core and −1 in the perfect crystal. Its record lists doubts.", "r²SCAN": 0.69, "HSE06": 0.73, "dielectric-dependent r²SCAN hybrid": 0.72}, {"member": "P", "note": "Its charge is +1 at the core and +1 in the perfect crystal. Its record lists doubts.", "r²SCAN": 0.84, "HSE06": 0.8, "dielectric-dependent r²SCAN hybrid": 0.85}, {"member": "Sc", "note": "Its charge is −1 at the core and −1 in the perfect crystal. Its record lists doubts.", "r²SCAN": 2.2, "HSE06": 2.22, "dielectric-dependent r²SCAN hybrid": 2.26}, {"member": "Ti", "note": "Its record lists doubts.", "r²SCAN": 1.27, "HSE06": 1.27, "dielectric-dependent r²SCAN hybrid": 1.28}, {"member": "V", "note": "Its charge is 0 at the core and +1 in the perfect crystal. Its record lists doubts.", "r²SCAN": 0.85, "HSE06": 1.01, "dielectric-dependent r²SCAN hybrid": 1.08}, {"member": "Cr", "note": "Its record lists doubts.", "r²SCAN": 0.72, "HSE06": 0.74, "dielectric-dependent r²SCAN hybrid": 0.75}, {"member": "Fe", "note": "Its charge is −1 at the core and −1 in the perfect crystal. Its record lists doubts.", "r²SCAN": 1.01, "HSE06": 1.1, "dielectric-dependent r²SCAN hybrid": 1.1}, {"member": "Ni", "note": "Its charge is 0 at the core and −1 in the perfect crystal. Its record lists doubts.", "r²SCAN": 1.09, "HSE06": 1.05, "dielectric-dependent r²SCAN hybrid": 0.94}, {"member": "Cu", "note": "Its charge is −1 at the core and 0 in the perfect crystal. Its record lists doubts.", "r²SCAN": 1.15, "HSE06": 1.24, "dielectric-dependent r²SCAN hybrid": 1.24}, {"member": "Ga", "note": "Its charge is −1 at the core and −1 in the perfect crystal. Its record lists doubts.", "r²SCAN": 0.74, "HSE06": 0.79, "dielectric-dependent r²SCAN hybrid": 0.77}, {"member": "Ge", "note": "Its record lists doubts.", "r²SCAN": 0.44, "HSE06": 0.44, "dielectric-dependent r²SCAN hybrid": 0.44}, {"member": "As", "note": "Its charge is +1 at the core and +1 in the perfect crystal. Its record lists doubts.", "r²SCAN": 0.78, "HSE06": 0.73, "dielectric-dependent r²SCAN hybrid": 0.79}, {"member": "Nb", "note": "Its charge is +1 at the core and +1 in the perfect crystal. Its record lists doubts.", "r²SCAN": 1.51, "HSE06": 1.47, "dielectric-dependent r²SCAN hybrid": 1.52}, {"member": "Mo", "note": "Its charge is 0 at the core and +1 in the perfect crystal. Its record lists doubts.", "HSE06": 1.34, "dielectric-dependent r²SCAN hybrid": 1.5}, {"member": "In", "note": "Its charge is −1 at the core and −1 in the perfect crystal. Its record lists doubts.", "r²SCAN": 1.75, "HSE06": 1.74, "dielectric-dependent r²SCAN hybrid": 1.77}, {"member": "Sn", "note": "Its record lists doubts.", "r²SCAN": 1.45, "HSE06": 1.43, "dielectric-dependent r²SCAN hybrid": 1.45}, {"member": "Ta", "note": "Its charge is +1 at the core and +1 in the perfect crystal. Its record lists doubts.", "r²SCAN": 1.47, "HSE06": 1.47, "dielectric-dependent r²SCAN hybrid": 1.49}, {"member": "W", "note": "Its charge is +2 at the core and +1 in the perfect crystal. Its record lists doubts."}]}]}